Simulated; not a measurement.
{"formula": "Mg2PtGa3", "space_group": "P6_3/mmc", "property": "electric field gradients and quadrupole couplings", "method": {"name": "r²SCAN", "program": "dft", "known_error": "These runs use's own PAW data, which differ from the ground state's."}, "notes": ["The gradients are for atoms at rest. Vzz is the tensor's principal value of largest size. A coupling is the size of eQVzz/h, for the isotope's tabulated quadrupole moment Q (Stone, IAEA, INDC(NDS)-0833, 2021).", "Spin–orbit coupling is left out, which can move the gradients at and beside Pt. In our tests it moved some heavy elements' by next to nothing, and Bi's in Bi₂Se₃ by over half.", "We haven't compared a gradient at Pt with measurement, so the known error doesn't cover it."], "caution": "Some of these results are doubtful; see the notes after them.", "structure": {"cell": {"a": 5.214, "c": 8.487}, "sites": [["Mg", "4f", "1/3", "2/3", 0.0616], ["Pt", "2a", 0, 0, 0], ["Ga", "6h", 0.83, 0.66, 0.25]], "relaxed_in": "r²SCAN", "starting_structure": "a calculated one from the Alexandria database"}, "values": {"sites": {"Mg": {"Vzz_1e21_V_per_m2": 0.46, "asymmetry": 0.0, "isotope": "25Mg", "quadrupole_coupling_size_MHz": 2.2, "highest_NQR_line_MHz": 0.66}, "Pt": {"Vzz_1e21_V_per_m2": -8.61, "asymmetry": 0.0, "Vzz_axis": "along c"}, "Ga": {"Vzz_1e21_V_per_m2": -3.8, "asymmetry": 0.46, "isotope": "69Ga", "quadrupole_coupling_size_MHz": 15.7, "highest_NQR_line_MHz": 8.12}}}, "ground_state": {"method": "r²SCAN", "program": "dft", "energy_above_hull_meV_per_atom": 17, "magnetic_order": "none"}, "notes_on_the_results": {"notes": ["At Pt, a coarser mesh of k-points changes the gradient by 5%.", "By Löwdin's projections in the DFT code, Pt's d orbitals hold 9.10 electrons, and dxy + dx²−y² − (dxz + dyz)/2 − dz² is +0.15, with z along the axis of Vzz. These counts move charge from anions to cations, so they compare only between sites with like neighbours, and to about 0.03 electron. A positive imbalance makes Vzz more positive, but uneven p orbitals, which aren't counted, often outweigh it.", "The gradient at Pt is what is left of large parts that cancel.", "At Mg and Ga, a coarser mesh of k-points may change the gradient by up to a quarter, or by 0.04 × 10²¹ V/m² where it is small."]}, "run_times": {"this_property": ["r²SCAN single point with electric field gradients (12 atoms, 1,152 k-points): 26 s on 4 vCPUs (Intel Xeon).", "r²SCAN single point with electric field gradients on a coarser k-mesh as a check (12 atoms, 600 k-points): 10 s on 4 vCPUs (Intel Xeon).", "r²SCAN single point (12 atoms, 600 k-points): 26 s on 4 vCPUs (AMD EPYC).", "Together these used 4.1 vCPU-minutes."]}}